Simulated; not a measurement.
{"formula": "Tl2CdMnCl6", "space_group": "R-3", "property": "Bader charges", "method": {"name": "r²SCAN+U+rVV10 (U = 1.7 eV on Mn), with Bader's analysis of the density", "program": "our DFT code", "known_error": "In our tests on over 100 crystals, our DFT code's and VASP's mean charges of an element differed by 0.01 e in the median, and by about 0.3 e at most, in perchlorates, where our DFT code's match a calculation with all the electrons."}, "notes": ["A Bader charge is not an oxidation state: in a salt it's usually smaller, and in an alloy it also counts how the atoms share the space.", "Our own script averages the atoms' charges, and gives any maximum of the density on a bond between two like atoms of a non-metal or metalloid to those atoms.", "The values leave out spin–orbit coupling.", "The remaining notes are on the crystal's structure and ground state.", "In our tests on five chlorides and bromides, the gap in r²SCAN with a U was up to 1.5 eV too narrow.", "r²SCAN+U+rVV10 can choose the wrong magnetic order, or give one to a crystal that really has none."], "structure": {"cell": {"a": 7.205, "c": 17.186}, "sites": [["Tl", "6c", 0, 0, 0.2513], ["Cd", "3a", 0, 0, 0], ["Mn", "3b", 0, 0, 0.5], ["Cl", "18f", 0.0072, 0.4468, 0.2491]], "relaxed_in": "r²SCAN+U+rVV10 (U = 1.7 eV on Mn)", "starting_structure": "a calculated one from the Alexandria database"}, "values": {"mean_charges_e": {"Tl": 0.79, "Cd": 1.24, "Mn": 1.47, "Cl": -0.71}, "mean_basin_volumes_Å3": {"Tl": 31.0, "Cd": 15.3, "Mn": 10.9, "Cl": 28.2}}, "ground_state": {"method": "r²SCAN+U+rVV10", "program": "our DFT code", "energy_above_hull_meV_per_atom": 25, "magnetic_order": "antiferromagnetic"}, "run_times": {"this_property": ["Our DFT code, r²SCAN+U+rVV10 single point with Bader charges (20 atoms, 108 k-points, spin-polarised): 83 s on 16 vCPUs (Intel Xeon)."]}}